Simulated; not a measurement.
{"formula": "Cs2TlAsF6", "space_group": "Fm-3m", "property": "orbital make-up of the electronic states", "method": {"name": "r²SCAN, with Löwdin's projections of the states", "program": "our DFT code", "known_error": "In our tests on 61 crystals, our DFT code and VASP agreed within 0.05 eV on a centre and 1 point on a share nine times in ten, but another choice of orbitals often changes a share by 10 to 60% of itself, and typically moves a centre by 0.1 eV, or by 0.3 for an early metal's d and 0.7 for a metal's p."}, "notes": ["Our DFT code projects the states on free atoms' orbitals, made orthogonal by Löwdin's method, and our own script averages over energy, so counts and shares are approximate.", "A shell's centre is the mean energy of the middle 80% of its filled states, over all its element's atoms, and its marks are the means around their 10% and 90% points. Its count includes its share of the bonds, so a formally empty shell has one too.", "What a shell has below the lowest energy that is counted, as in the 2s bands of N, O and F, is left out, so its count can be short.", "Energies are from the valence-band top, and states are counted down to −12 eV, or −17 for Cs 5p, Tl 6s and As 4s. A shell may have gaps between its marks, so its centre is a mean and needn't be a level. Weight in a distant band can pull a mark far out, and the centre too.", "The shares of the highest filled and the lowest empty state are means over any states that are degenerate with them. Those within 0.3 eV can differ, since a flatter band nearby can outweigh that state.", "The rest of the states lies in shells that aren't named, such as most elements' outer s, or in no orbital, as between the atoms. Most metals' empty p shells aren't projected on, so their neighbours' counts and shares take in part of that weight.", "The empty d shell of Cs isn't projected on, so the other atoms' shares take in part of that weight.", "These states are calculated without spin–orbit coupling, which would split Cs 5p and Tl 6p.", "The remaining notes are on the crystal's structure and ground state.", "Without spin–orbit coupling, the gap in r²SCAN of a halide of Tl or Pb is typically about 10% too narrow.", "With spin–orbit coupling a gap in r²SCAN is usually too narrow, so it needn't be nearer the real one than the gap without."], "values": {"filled_shells": {"Cs 5p": {"electrons_per_atom": 5.9, "centre_eV": -8.39, "lower_mark_eV": -8.5, "upper_mark_eV": -7.8}, "Tl 6s": {"electrons_per_atom": 1.8, "centre_eV": -3.94, "lower_mark_eV": -7.2, "upper_mark_eV": -1.8}, "Tl 6p": {"electrons_per_atom": 0.5, "centre_eV": -5.43, "lower_mark_eV": -8.5, "upper_mark_eV": -1.2}, "As 4s": {"electrons_per_atom": 1.8, "centre_eV": -8.43, "lower_mark_eV": -11.6, "upper_mark_eV": -1.0}, "As 4p": {"electrons_per_atom": 1.2, "centre_eV": -6.66, "lower_mark_eV": -7.4, "upper_mark_eV": -5.1}, "F 2p": {"electrons_per_atom": 5.6, "centre_eV": -4.75, "lower_mark_eV": -6.8, "upper_mark_eV": -3.7}}, "shares_within_0.3_eV_of_the_valence_band_top_percent": {"F 2p": 54, "As 4s": 23, "Tl 6s": 19, "Tl 6p": 2, "As 4p": 1, "the rest": 1}, "shares_within_0.3_eV_of_the_conduction_band_bottom_percent": {"Tl 6p": 49, "As 4p": 34, "F 2p": 4, "the rest": 13}, "shares_of_the_highest_filled_state_percent": {"F 2p": 56, "As 4s": 23, "Tl 6s": 20, "the rest": 1}, "shares_of_the_lowest_empty_state_percent": {"Tl 6p": 50, "As 4p": 34, "F 2p": 3, "the rest": 13}}, "structure": {"cell": {"a": 9.413}, "sites": [["Cs", "8c", 0.25, 0.25, 0.25], ["Tl", "4a", 0, 0, 0], ["As", "4b", 0.5, 0.5, 0.5], ["F", "24e", 0.2817, 0, 0]], "relaxed_in": "r²SCAN", "starting_structure": "a calculated one from the Materials Project"}, "ground_state": {"method": "r²SCAN", "program": "our DFT code", "energy_above_hull_meV_per_atom": 74, "magnetic_order": "none"}, "notes_on_the_results": {"notes": ["The highest energy at which Cs 5p holds most of the states is −8.16 eV, and the next band begins 0.75 eV above that."]}, "run_times": {"this_property": ["Our DFT code, r²SCAN single point with density of states (10 atoms, 5×5×5 k-mesh, 10×10×10 k-mesh for the density of states): 11 s on 16 vCPUs (Intel Xeon)."]}}